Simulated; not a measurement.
{"material": "amorphous Zn₄₈Hf₂₆Sn₁₆Ga₁₀ oxide", "family": "amorphous oxide semiconductors", "design": {"base": "Zn", "second": "Sn", "second_percent": 16, "third": "Ga", "third_percent": 10, "fourth": "Hf", "fourth_percent": 26}, "nominal_atomic_percent": {"Ga": 4.05, "Hf": 10.53, "O": 59.51, "Sn": 6.48, "Zn": 19.43}, "method": "One cell of this glass, which learned potentials quenched from the melt and DFT then relaxed. One cell's values scatter about the glass's. Springs kept the hot anions from pairing. So fast a quench leaves more disorder than a real glass has, and the composition may really crystallise or unmix. VASP then calculated the cells in r²SCAN+rVV10 at one k-point, without spin. A cell counts as relaxed if no force is over 0.15 eV/Å. A learned potential proposes how the ions follow a strain or a field, and directions in which it slides are pinned. That can leave one cell's modulus a fifth too high. The moduli are Voigt's averages, an upper bound. Neighbours are counted within 1.32 times the cation's usual distance to its three nearest anions, and their means are over the cations. The mean bond length averages each kind of bond's median. The formation energy is from the elements' crystals and molecules, whose runs had their own cutoff and k-meshes, with no correction. The electrons' responses are plain r²SCAN's. ε∞ is from our DFT code, by perturbation theory on a 3×3×3 mesh, with the cells as VASP had relaxed them. The ions' part of κ is VASP's, with Born charges from a finite field at one k-point. The spectrum is VASP's, of independent electrons on a 3×3×3 mesh, with the empty bands raised by HSE06's shift. Tauc's line is fitted where α is 30,000 to 200,000 per cm, and no gap is given where it ends well below the cells' lowest transitions. The index is at 633 nm, from our DFT code's ε∞, with that spectrum's dispersion.", "check_against_measurements": {"summary": "Against measurements on dense films and bulk glasses of oxides and oxynitrides, this method's mean error, and its root-mean-square error in a change, were: density 1% low and 5% (45 cases); Young's modulus 18% low and 21% (29 cases); index 1% high and 3% (34 cases); dielectric constant κ 3% low and 37% (76 cases); Tauc gap 13% low and 23% (31 cases, and 1 with no value). Over amorphous materials of all sorts, they were 1% high and 2% for 50 bond lengths, and 1% high and 13% for 53 coordination numbers. No formation energy or thermal conductivity was compared. Those cases had ε∞ from VASP's finite field at one k-point, so the index and κ with our DFT code's ε∞ haven't been compared with measurements.", "properties": {"density": {"bar": "met", "least_change_taken_as_resolved": "12%"}, "Young's modulus": {"bar": "missed, with an error in a change of 21% (23% among films), against a bar of 11% and 64% for predicting no change", "least_change_taken_as_resolved": "26%"}, "refractive index": {"bar": "missed, with an error in a change of 4.1% among films, against a bar of 3.5% and 19% for predicting no change", "least_change_taken_as_resolved": "7%"}, "dielectric constant κ": {"bar": "missed, with an error in a change of 37% (45% among films), against a bar of 15% and 90% for predicting no change", "least_change_taken_as_resolved": "57%"}, "mean bond length": {"bar": "missed, with an error in a change of 2.7% among films, against a bar of 2% and 22% for predicting no change", "least_change_taken_as_resolved": "4%"}, "mean coordination number": {"bar": "missed, with an error in a change of 13% (15% among films), against a bar of 10% and 69% for predicting no change", "least_change_taken_as_resolved": "17%"}}}, "atoms_in_the_cell": {"Ga": 4, "Hf": 11, "O": 59, "Sn": 6, "Zn": 19}, "density_g_per_cm3": 6.846, "youngs_modulus_gpa": 106.453, "mean_coordination": 5.05, "mean_bond_length_angstrom": 2.032, "formation_energy_ev_per_atom": -2.329, "static_dielectric_constant": 15.737, "refractive_index": 2.036, "bulk_modulus_gpa": 94.702, "shear_modulus_gpa": 40.549, "electronic_dielectric_constant": 4.009, "hse06_gap_between_levels_at_gamma_ev": 3.463, "failures": [], "structure_from_the_learned_potential": {"cubic_cell_side_angstrom": 10.818, "positions_angstrom": {"Ga": [[7.076, 8.44, 0.53], [5.04, 0.328, 4.942], [1.015, 7.246, 6.201], [4.895, 8.931, 3.194]], "Hf": [[5.601, 9.85, 9.191], [7.702, 2.193, 8.811], [2.9, 6.64, 4.169], [1.196, 8.917, 2.596], [10.322, 2.343, 6.231], [5.95, 3.704, 5.595], [1.163, 5.216, 1.192], [0.858, 7.187, 9.633], [6.179, 4.184, 0.466], [8.446, 8.016, 7.966], [8.736, 8.192, 4.873]], "O": [[4.122, 0.882, 0.179], [5.534, 5.481, 6.658], [1.918, 8.859, 9.327], [7.281, 7.674, 6.143], [7.535, 1.217, 2.38], [9.556, 4.079, 5.316], [10.815, 3.694, 7.787], [3.233, 7.305, 6.115], [6.832, 4.552, 4.12], [1.293, 10.595, 3.701], [4.303, 8.957, 10.635], [8.001, 4.105, 1.66], [9.482, 2.244, 10.097], [1.738, 1.224, 9.555], [3.37, 0.904, 5.737], [6.85, 2.089, 0.016], [2.543, 6.275, 10.618], [8.448, 6.705, 3.529], [4.993, 8.487, 7.797], [4.196, 3.684, 4.633], [1.858, 3.674, 10.781], [5.274, 5.667, 1.549], [6.166, 8.161, 2.114], [3.228, 8.179, 2.601], [9.43, 1.154, 4.885], [10.122, 8.393, 8.979], [9.944, 7.125, 6.188], [1.263, 6.349, 7.908], [4.948, 9.303, 5.04], [8.279, 7.079, 0.567], [7.6, 4.216, 9.811], [6.627, 0.53, 8.404], [0.868, 0.818, 6.993], [6.676, 10.231, 0.284], [8.996, 9.58, 6.709], [3.736, 10.691, 8.433], [4.875, 0.044, 3.008], [1.219, 7.766, 4.256], [4.963, 6.861, 4.167], [8.395, 6.032, 8.187], [7.695, 9.879, 4.392], [0.59, 7.329, 1.341], [1.555, 10.261, 1.103], [1.329, 9.049, 6.681], [5.041, 4.675, 9.723], [5.012, 2.898, 1.6], [6.279, 1.53, 5.458], [1.226, 2.842, 5.289], [10.576, 4.712, 2.541], [3.022, 3.391, 7.884], [2.326, 2.5, 2.542], [10.085, 1.232, 1.995], [6.959, 3.34, 7.37], [2.629, 5.348, 2.633], [1.551, 5.526, 5.359], [9.86, 9.092, 3.034], [7.082, 8.42, 9.369], [9.023, 1.453, 7.53], [10.692, 5.516, 10.408]], "Sn": [[8.978, 0.122, 3.295], [5.276, 7.427, 6.118], [2.678, 1.438, 7.736], [5.767, 0.894, 1.377], [8.689, 2.35, 1.076], [2.733, 10.354, 10.344]], "Zn": [[3.039, 8.716, 7.669], [9.559, 7.161, 1.978], [0.567, 4.307, 4.204], [1.687, 10.513, 5.483], [10.702, 9.959, 7.675], [7.875, 0.422, 6.169], [4.016, 7.217, 0.774], [3.126, 2.439, 0.784], [2.829, 2.338, 4.392], [0.442, 2.828, 9.561], [8.821, 5.638, 10.143], [3.174, 4.608, 9.544], [1.169, 1.075, 2.243], [9.569, 5.193, 6.914], [6.496, 6.316, 3.021], [6.45, 5.054, 8.314], [4.3, 4.276, 2.805], [1.695, 4.475, 6.986], [8.701, 4.626, 3.549]]}}, "structure_relaxed_by_dft": {"cubic_cell_side_angstrom": 10.763, "positions_angstrom": {"Ga": [[7.157, 8.415, 0.544], [4.978, 0.33, 4.92], [0.996, 7.221, 6.21], [4.847, 8.902, 3.177]], "Hf": [[5.585, 9.78, 9.161], [7.716, 2.152, 8.782], [2.856, 6.636, 4.137], [1.125, 8.888, 2.554], [10.23, 2.313, 6.196], [5.866, 3.649, 5.622], [1.325, 5.096, 1.171], [0.831, 7.159, 9.652], [6.16, 4.169, 0.453], [8.419, 7.979, 7.891], [8.733, 8.163, 4.814]], "O": [[4.083, 0.907, 0.176], [5.507, 5.434, 6.636], [1.957, 8.771, 9.309], [7.249, 7.632, 6.097], [7.439, 1.259, 2.403], [9.422, 4.058, 5.263], [10.716, 3.684, 7.727], [3.212, 7.259, 6.095], [6.586, 4.486, 4.024], [1.393, 10.583, 3.631], [4.299, 8.966, 10.617], [7.98, 4.098, 1.697], [9.465, 2.178, 10.081], [1.685, 1.168, 9.418], [3.318, 0.911, 5.674], [6.799, 2.077, 0.008], [2.579, 6.215, 10.558], [8.402, 6.617, 3.552], [4.996, 8.393, 7.791], [4.099, 3.605, 4.703], [1.918, 3.62, 10.632], [5.323, 5.711, 1.476], [6.183, 8.215, 2.113], [3.178, 8.164, 2.579], [9.26, 1.164, 4.896], [10.078, 8.372, 8.942], [9.863, 7.079, 6.201], [1.255, 6.298, 7.905], [4.879, 9.249, 5.035], [8.308, 7.007, 0.625], [7.634, 4.152, 9.793], [6.619, 0.501, 8.321], [0.854, 0.836, 6.887], [6.692, 10.205, 0.28], [8.973, 9.522, 6.621], [3.743, 10.633, 8.363], [4.807, 0.073, 2.991], [1.167, 7.768, 4.243], [4.93, 6.825, 4.12], [8.34, 6.003, 8.173], [7.566, 9.788, 4.37], [0.652, 7.297, 1.262], [1.475, 10.232, 1.048], [1.307, 9.024, 6.691], [5.065, 4.604, 9.622], [4.991, 2.912, 1.633], [6.214, 1.521, 5.481], [1.136, 2.844, 5.211], [10.544, 4.872, 2.483], [3.02, 3.369, 7.785], [2.108, 2.654, 2.443], [9.981, 1.235, 2.047], [7.052, 3.318, 7.306], [2.756, 5.326, 2.615], [1.501, 5.521, 5.307], [9.809, 9.098, 3.098], [7.089, 8.37, 9.348], [9.067, 1.335, 7.582], [10.697, 5.415, 10.383]], "Sn": [[8.839, 0.129, 3.311], [5.257, 7.378, 6.082], [2.668, 1.417, 7.637], [5.725, 0.886, 1.367], [8.634, 2.345, 1.084], [2.706, 10.325, 10.275]], "Zn": [[3.037, 8.645, 7.644], [9.633, 6.692, 1.986], [0.46, 4.33, 4.168], [1.665, 10.41, 5.427], [10.616, 10.005, 7.667], [7.761, 0.381, 6.229], [4.017, 7.206, 0.763], [3.164, 2.482, 0.828], [2.718, 2.34, 4.278], [0.446, 2.804, 9.491], [8.83, 5.599, 10.1], [3.195, 4.614, 9.395], [1.13, 1.085, 2.167], [9.5, 5.157, 6.885], [6.504, 6.401, 2.948], [6.496, 5.035, 8.266], [4.529, 4.341, 2.945], [1.675, 4.461, 6.923], [8.488, 4.538, 3.608]]}}, "run_times": ["r²SCAN response to a field in our DFT code, 4 runs (99 to 101 atoms): 32 to 38 s each on one H100."]}